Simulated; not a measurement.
{"formula": "Ce2NHCl2", "space_group": "Ibam", "property": "magnetic ground state among collinear orders", "method": {"name": "r²SCAN", "program": "dft", "known_error": "On compounds of Ce, Yb and the actinides in our tests, it told rightly whether a magnet has a net moment or is an antiferromagnet in 29 of 41, and gave moments to 30 of 43 that have no magnetic order. Its competing phases and elements may have used any of our builds. Put on one zero, their energies agreed within 0.13 meV per atom in nine of ten, but about one magnetic run in fifty ended in another state."}, "notes": ["The moments are spins alone, and a site's is that within a sphere whose radius is about 0.4 of its atom's shortest bond.", "r²SCAN leaves the 4f electron of trivalent Ce at the Fermi level, which can make an insulator a metal. A partly filled 4f shell has several states in r²SCAN, and a calculation can end in one that is up to 0.1 eV per atom above the lowest.", "Beside the open 4f shell of trivalent Ce, Eu or Yb, the gap in r²SCAN usually opens at the 4f levels, and was 4 to 8 times too narrow in our tests on five oxides.", "The moment on Ce is the spin alone, without the orbital moment, which opposes the spin and is usually larger."], "caution": "Some of these results are doubtful; see the notes after them.", "values": {"magnetic_order": "ferromagnetic", "kind_of_order_is_decided_in_this_method": false, "net_moment_μB_per_formula_unit": 2.0, "magnetisation_T": 0.2, "site_moments_μB": {"Ce": 0.92, "N": -0.04}, "list_of_orders": [{"order": "spins opposed in none of the Ce–Ce pairs at 3.56 Å, all at 3.85 Å, none at 5.26 Å and none at 5.72 Å", "energy_meV_per_magnetic_atom": 0.0}, {"order": "parallel spins", "energy_meV_per_magnetic_atom": 0}, {"order": "spins opposed in none of the Ce–Ce pairs at 3.56 Å, none at 3.85 Å, all at 5.26 Å and none at 5.72 Å", "energy_meV_per_magnetic_atom": 0.1}, {"order": "spins opposed in none of the Ce–Ce pairs at 3.56 Å, all at 3.85 Å, all at 5.26 Å and none at 5.72 Å", "energy_meV_per_magnetic_atom": 0.1}, {"order": "spins opposed in all of the Ce–Ce pairs at 3.56 Å, half at 3.85 Å, half at 5.26 Å and all at 5.72 Å", "energy_meV_per_magnetic_atom": 0.2}]}, "structure": {"cell": {"a": 5.719, "b": 13.876, "c": 5.834}, "sites": [["Ce", "8j", 0.2188, 0.091, 0], ["N", "4a", 0, 0, 0.25], ["H", "4b", 0.5, 0, 0.25], ["Cl", "8j", 0.2209, 0.3183, 0]], "relaxed_in": "r²SCAN", "starting_structure": "a calculated one, made by putting other elements into a structure from the Materials Project or the Crystallography Open Database and relaxing it with the learned potential PET-OMat"}, "ground_state": {"method": "r²SCAN", "program": "dft", "energy_above_hull_meV_per_atom": null}, "notes_on_the_results": {"notes": ["By their coarse meshes of k-points, the list's energies can be several meV off.", "The lowest orders that were compared lie within 1 meV per magnetic atom of each other, so in this method the crystal would order only below about 10 K, if at all, unless other pairs of spins couple more strongly.", "The magnetic order is undecided, since the lowest states are too close to rank with confidence. One of them has opposed spins and no net moment, and the values are for another.", "This is the lowest state found from 13 collinear starts. The list's distances and energies, per Ce, are from rougher runs with fewer k-points, on the structure relaxed from parallel spins. The gap depends on the order: in r²SCAN and on the same k-points, another state, with opposed spins and no net moment, has a gap that is 0.24 eV wider. The list leaves out further states.", "The f electrons can settle in several states here, and a plain start needn't reach the lowest. So after a first relaxation and search of the magnetic orders, the DFT code searched for it, on coarse settings and with no symmetry imposed. The r²SCAN structure and order were then found again, starting from that search's orbitals. A lower state may still exist, as in a larger cell. The starts and orders that this record tells of are the second search's. Each search of the orbitals was also tried with a negligible U, of 10⁻⁶ eV, which can change where it ends. The crystal isn't compared with competing phases, since their orbitals weren't searched in that way."]}}